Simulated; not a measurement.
{"formula": "MgCd4S5", "space_group": "R3m", "property": "point defect", "of": {"defect": "interstitial S"}, "method": {"name": "HSE06 supercell at one k-point, with the atoms held where r²SCAN+rVV10 left them after a search in PBEsol, and corrected for its size", "program": "VASP 6.6.1, with our DFT code for the band gap and the permittivities, and pydefect 0.10.1 for the correction", "known_error": "This sort of defect wasn't checked systematically, but donors' levels deeper than 0.1 eV were 0.3 eV from measured ones on average, and anion vacancies' 0.5 eV."}, "notes": ["Charges from +2 to −2 were calculated, in a supercell of 70 atoms whose images lie 10.9 Å apart. There, at one mean-value k-point, away from Γ, VASP relaxed 17 defect structures with PBEsol, and then, with r²SCAN+rVV10, the best at each charge that the defect held. A relaxation stops, often at its first step in the second functional, once it is predicted to gain under 4 meV more in the first or 8 meV in the second, and that gain is counted. One that runs out of steps may have up to 50 meV left. The size correction (after Kumagai and Oba) uses a static permittivity of 8.2 to 8.3 by axis.", "Each charge's spin was chosen in PBEsol, at a k-point that splits degenerate levels, so a higher one may be the true one. Only its likeliest places were calculated, so a lower one may have been missed. Only the nearest neighbours are listed, so longer bonds may be left out.", "The remaining notes are on the crystal's structure and ground state.", "The gap in r²SCAN+rVV10 is typically 20 to 30% too narrow, by our tests."], "caution": "Some of these results are doubtful; see the notes after them.", "values": {"host_band_gap_eV": 2.39, "stable_charges": [1, 0], "transition_levels": [{"charges": "+1/0", "above_valence_band_eV": 0.16, "below_conduction_band_eV": 2.23}]}, "structure": {"cell": {"a": 4.108, "c": 50.325}, "sites": [["Mg", "3a", 0, 0, 0], ["Cd", "3a", 0, 0, 0.2], ["Cd", "3a", 0, 0, 0.398], ["Cd", "3a", 0, 0, 0.6008], ["Cd", "3a", 0, 0, 0.7991], ["S", "3a", 0, 0, 0.1497], ["S", "3a", 0, 0, 0.3476], ["S", "3a", 0, 0, 0.5506], ["S", "3a", 0, 0, 0.7488], ["S", "3a", 0, 0, 0.9515]], "relaxed_in": "r²SCAN+rVV10", "starting_structure": "a calculated one from the Alexandria database"}, "ground_state": {"method": "r²SCAN+rVV10", "program": "our DFT code", "energy_above_hull_meV_per_atom": 16, "magnetic_order": "none"}, "notes_on_the_results": {"notes": ["VASP then ran HSE06 on five of the defect's structures and on the perfect cell, with the atoms held. Those are the states that were stable in r²SCAN or might become so, and the hybrid hasn't tested any other charge. The valence-band top is the perfect cell's highest level, moved by r²SCAN's step from its k-point to the true top, and the gap of 2.4 eV is HSE06's by our DFT code.", "As the Fermi level rises through the gap, the defect's charge goes from +1 to 0. (+1/0) lies 0.16 eV above the valence-band top and 2.23 eV below the conduction-band bottom. No negative state was found to be stable in the gap (though the crossing (0/−2) lies only 0.32 eV inside the conduction band).", "Counting from the valence-band top, the study from r²SCAN+rVV10's energies, in the same gap, has (+1/0) at 0.24 eV.", "At a charge of 0, it has 1 S at 2.12 Å and 2 Mg at 2.38 to 2.53 Å, and one S atom has moved 1.0 Å away from it. At a charge of +1, with one unpaired electron and 75% of the atoms' spin on two S, it has 1 S at 1.99 Å, and one S atom has moved 0.8 Å away from it.", "At a charge of +2, HSE06 leaves a force of 0.9 eV/Å, net of any in the perfect cell, on an atom of a localised state that misses being stable by 0.19 eV, so that state might gain up to some tenths of an eV by relaxing."]}, "run_times": {"this_property": ["Our DFT code, r²SCAN single point, 2 runs (10 atoms): 7 s (49 k-points) and 14 s (196 k-points) on 4 vCPUs (AMD EPYC).", "Our DFT code, r²SCAN single point with band energies, 3 runs (10 atoms): from 8 s (49 k-points, bands at 3 k-points) to 14 s (49 k-points, bands at 28 k-points) on 4 vCPUs (AMD EPYC), summing to 35 s.", "Our DFT code, HSE06 single point (10 atoms, 49 k-points): 30 s on 16 vCPUs (AMD EPYC).", "Our DFT code, r²SCAN DFPT Γ-point phonons, permittivity and Born charges with their ground state (10 atoms, 100 k-points, further k-points of its own for the field's response): 67 s on 16 vCPUs (AMD EPYC).", "pydefect, finite-size charge corrections, 20 runs: 2 to 3 s each on 4 vCPUs, summing to 45 s.", "Its runs, timed or not, include those on the perfect crystal, and the semilocal search for the defect's structures."]}}